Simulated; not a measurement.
{"formula": "Cs3EuSb2O6", "space_group": "P-3m1", "property": "Bader charges", "method": {"name": "r²SCAN, with Bader's analysis of the density", "program": "our DFT code", "known_error": "In our tests on over 100 crystals, our DFT code's and VASP's mean charges of an element differed by 0.01 e in the median, and by about 0.3 e at most, in perchlorates, where our DFT code's match a calculation with all the electrons."}, "notes": ["A Bader charge is not an oxidation state: in a salt it's usually smaller, and in an alloy it also counts how the atoms share the space.", "Our own script averages the atoms' charges, and gives any maximum of the density on a bond between two like atoms of a non-metal or metalloid to those atoms.", "The values leave out spin–orbit coupling.", "The remaining notes are on the crystal's structure and ground state.", "r²SCAN puts Eu's filled 4f levels too high, which narrows the gap of a compound of divalent Eu or closes it, and its volume can be 5% too small. It also binds trivalent Eu too weakly, by about 0.6 eV for each Eu atom beyond its usual error, in our test against measurement.", "Beside the open 4f shell of trivalent Ce, Eu or Yb, the gap in r²SCAN usually opens at the 4f levels, and was 4 to 8 times too narrow in our tests on five oxides.", "r²SCAN can choose the wrong magnetic order, or give one to a crystal that really has none."], "caution": "The crystal's structure or ground state is in some doubt; see the notes after the results.", "values": {"mean_charges_e": {"Cs": 0.82, "Eu": 2.12, "Sb": 1.71, "O": -1.33}, "mean_basin_volumes_Å3": {"Cs": 34.4, "Eu": 15.7, "Sb": 28.2, "O": 16.4}}, "structure": {"cell": {"a": 6.334, "c": 7.884}, "sites": [["Cs", "1a", 0, 0, 0], ["Cs", "2d", "1/3", "2/3", 0.3277], ["Eu", "1b", 0, 0, 0.5], ["Sb", "2d", "1/3", "2/3", 0.783], ["O", "6i", 0.1758, 0.8242, 0.671]], "relaxed_in": "r²SCAN", "starting_structure": "a guess, made by putting other elements into another crystal's structure, and relaxing or resizing it with learned potentials"}, "ground_state": {"method": "r²SCAN", "program": "our DFT code", "energy_above_hull_meV_per_atom": 0, "magnetic_order": "ferromagnetic", "kind_of_order_is_decided_in_this_method": false}, "notes_on_the_results": {"notes": ["The remaining notes are on the crystal's structure and ground state.", "Its Eu has a moment of about 6 μB, which marks it as trivalent, or nearly so. The real trivalent ion has no moment in its ground state, since its orbital moment, which is left out here, cancels its spin. r²SCAN also puts its one empty majority-spin 4f level at or just above the Fermi level, which closes any real gap or makes it far too narrow.", "The magnetic order is undecided, since the lowest states are too close to rank with confidence."]}, "run_times": {"this_property": ["Our DFT code, r²SCAN single point with Bader charges (12 atoms, 144 k-points, spin-polarised): 1.9 min on 4 vCPUs (Intel Xeon)."]}}